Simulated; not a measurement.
{"material": "amorphous SiO₂/largely crystalline HfO₂ with an oxide layer of 75% Sn and 25% Ge", "family": "dipole layers between amorphous silica and largely crystalline hafnia", "design": {"dopant": "Sn", "codopant": "Ge", "share": 25}, "added_cations_1e14_per_cm2": {"Ge": 1.81, "Sn": 5.44}, "method": "Learned potentials made this structure. NEP89 quenched the two films, and PET-MAD relaxed them, and then, with every mass set to 25 u, melted the middle of the stack at 5000 K, held it at 3200 K for 4.5 ps, cooled it to 1400 K in 9 ps and then to 100 K, and relaxed it. r²SCAN at 500 eV (PAW, Γ point, dipole correction) then relaxed it for up to 12 steps, towards 0.12 eV/Å. Atoms tagged 0 stayed where the potentials put them, and those tagged 2 moved as one body. The undoped stacks' and crystalline oxides' values were calculated beforehand in the DFT code, with the same PAW files. A threshold shift is the vacuum step of a blank, which is the same stack with a layer of HfO₂, less this stack's.", "check_against_measurements": "This method missed its check: for six elements, differences between mean shifts were 0.32 V off, where 0.25 was allowed and predicting no change gives 0.44. That supports a large change's direction, and not its size. The other quantities are unchecked. No measured shift was compared for Ge. No measured shift was compared for Sn.", "limits": "There is no silicon channel, gate metal or fixed charge, and the layer was put at the interface by hand. The potentials have no explicit long-range electrostatics. PET-MAD's energies favour large dipoles more than r²SCAN's do, so it probably exaggerates differences between layers. The slab's free faces can set its gap. The melt's height is fixed by an assumed volume for each oxide, which the added thickness mostly repeats.", "note": "This is one small glass. Its step scatters from glass to glass by 0.6 to 1.2 V, depending on the layer, so only the mean of many is a prediction. A state's shares are as the DFT code divides it among the atoms, and another division would give other shares.", "zero_of_the_shifts": "The blank only adds HfO₂ to HfO₂, which should shift nothing, yet its vacuum step lies 0.26 ± 0.05 V from that of the stack with no layer, for an unknown cause. So the zero of these shifts is unsure by about that much, and those from the blank were mostly more negative than the measured ones.", "threshold_shift_of_all_cells_V": {"mean": 0.03, "standard_error": 0.074, "cells": 123, "mean_from_the_stack_with_no_layer": 0.295}, "r2SCAN": {"vacuum_step_hafnia_less_silica_eV": -1.287, "slab_gap_eV": 2.684, "highest_filled_state_shares": {"O": 0.95, "Si": 0.01, "Hf": 0.01, "Sn": 0.02, "Ge": 0.0}, "lowest_empty_state_shares": {"O": 0.57, "Si": 0.05, "Hf": 0.01, "Sn": 0.34, "Ge": 0.03}, "threshold_shift_V": 0.02, "largest_force_left_eV_per_angstrom": 3.39, "dopants": {"Ge": {"effective_coordination_number": 4.82, "oxygen_bond_angstrom": 1.839, "share_of_its_oxygens_on_Si": 0.33, "share_of_its_oxygens_on_Hf": 0.56}, "Sn": {"effective_coordination_number": 4.8, "oxygen_bond_angstrom": 2.026, "share_of_its_oxygens_on_Si": 0.52, "share_of_its_oxygens_on_Hf": 0.44}}, "Si_O_Si_bridges": 41, "oxygens_on_one_Si": 15, "O_O_bonds": 0}, "structure_from_the_learned_potentials": {"cell_angstrom": [10.5, 10.5, 29.0], "elements": "O O Si O O O O O O Si Si O Si Si Si O O O Si O O O Si O O O Si Si O O Si O O O Si O Si O O Si O O O O O Si O Si O Si Si O O Si Si Si O O O O O Si O O O O Si Si O O O O Hf O O Hf Hf O O Hf O O O Hf O O O O O O O O O Hf O O O Hf Hf O O Hf O Hf O O Hf O Hf O Hf O O O Hf O Hf Hf O O O O O Hf Hf O Hf Hf Hf Hf O O O O O O Hf O O O O Hf O O O O O O O Sn O O Ge Sn O O O O Sn Sn Sn O O O Sn Ge O O", "tags": "011110111000001011111011111000010110111000100010011000110110111011010101211221211111222112112222112221111222212121111222221121121111112211222222111111111111111111111111", "positions_angstrom": [[4.499, 5.243, 7.938], [1.795, 2.876, 9.805], [8.117, 7.756, 13.855], [4.763, 0.695, 14.12], [4.167, 8.024, 11.911], [5.368, 9.921, 7.768], [7.676, 7.577, 12.281], [10.192, 1.177, 11.034], [9.809, 6.386, 11.034], [0.792, 3.009, 8.589], [7.914, 2.068, 6.314], [8.447, 5.785, 8.448], [2.76, 0.124, 5.574], [0.438, 2.083, 5.804], [9.228, 6.775, 9.471], [2.792, 8.955, 5.16], [3.676, 4.413, 10.337], [0.257, 7.406, 9.195], [0.478, 7.61, 10.857], [8.203, 7.982, 9.733], [0.021, 9.095, 11.2], [0.823, 3.657, 5.419], [4.716, 8.191, 10.426], [5.914, 1.376, 9.733], [5.846, 9.342, 16.428], [8.205, 10.054, 11.524], [2.668, 3.391, 11.08], [3.788, 9.513, 7.961], [1.086, 4.467, 7.87], [6.609, 2.054, 5.309], [2.963, 7.455, 5.991], [5.061, 6.68, 9.909], [4.731, 3.863, 5.684], [7.894, 2.462, 10.897], [4.866, 5.104, 9.523], [4.02, 1.155, 5.155], [2.378, 4.142, 13.915], [3.105, 8.001, 14.214], [6.078, 9.021, 10.572], [8.201, 5.135, 6.99], [9.337, 1.757, 5.561], [6.716, 5.608, 6.422], [9.996, 0.162, 13.419], [8.079, 3.522, 7.018], [2.84, 0.066, 7.193], [6.01, 0.874, 8.184], [2.463, 5.463, 14.782], [5.057, 2.26, 5.842], [9.622, 5.495, 6.22], [9.466, 2.602, 10.759], [6.325, 2.666, 10.715], [3.342, 8.028, 7.468], [1.396, 0.926, 5.114], [5.08, 5.308, 6.409], [2.795, 8.296, 12.688], [7.552, 8.658, 11.069], [7.493, 1.018, 7.505], [3.004, 1.97, 11.734], [1.381, 8.899, 16.098], [1.676, 6.366, 6.008], [6.108, 4.089, 9.857], [7.171, 9.851, 15.693], [9.81, 3.026, 9.231], [4.261, 6.503, 5.611], [3.707, 9.17, 9.568], [9.708, 8.05, 14.046], [0.707, 5.04, 6.358], [9.766, 10.365, 11.863], [0.707, 1.94, 7.386], [2.19, 4.405, 12.301], [5.08, 1.998, 7.454], [7.251, 9.058, 14.288], [8.973, 4.726, 22.347], [5.441, 10.238, 20.203], [1.976, 2.246, 20.051], [3.722, 2.139, 23.453], [7.222, 2.14, 23.455], [7.392, 3.382, 14.574], [5.471, 6.088, 23.828], [3.661, 0.977, 19.738], [5.616, 2.254, 19.764], [5.304, 7.481, 19.702], [1.956, 10.272, 20.271], [8.956, 8.948, 18.551], [0.218, 8.863, 22.071], [8.974, 3.284, 23.877], [3.721, 8.862, 22.068], [8.858, 5.01, 20.162], [3.618, 9.976, 18.318], [3.726, 6.14, 21.869], [0.243, 10.223, 18.282], [0.053, 7.71, 18.144], [7.216, 8.861, 22.07], [8.966, 9.975, 22.354], [7.22, 6.142, 21.869], [8.967, 0.84, 23.827], [2.02, 7.546, 19.734], [0.21, 6.434, 19.726], [5.469, 9.978, 22.358], [7.226, 3.612, 22.061], [1.971, 3.282, 23.871], [0.257, 1.073, 19.786], [3.664, 4.912, 18.216], [6.967, 5.103, 15.94], [7.276, 7.732, 18.169], [0.222, 6.143, 21.868], [5.474, 4.728, 22.346], [5.47, 0.843, 23.834], [0.218, 7.385, 23.458], [3.672, 2.363, 18.232], [3.72, 7.386, 23.457], [0.173, 2.47, 18.301], [8.966, 8.53, 23.882], [5.452, 4.964, 20.163], [9.107, 3.734, 18.56], [3.373, 7.509, 17.54], [7.148, 6.366, 19.678], [0.22, 2.139, 23.451], [1.969, 6.086, 23.824], [3.724, 3.61, 22.059], [1.97, 0.84, 23.824], [0.218, 0.891, 21.868], [9.013, 10.216, 20.231], [7.292, 1.159, 19.766], [7.216, 7.386, 23.458], [8.919, 7.499, 20.046], [1.945, 3.607, 18.528], [1.969, 9.974, 22.352], [5.549, 9.059, 18.391], [3.645, 6.296, 19.687], [3.553, 3.044, 14.163], [7.049, 5.014, 18.074], [2.0, 5.01, 20.243], [9.742, 1.578, 15.762], [3.727, 0.891, 21.87], [1.969, 8.529, 23.88], [5.272, 3.638, 18.323], [8.946, 2.29, 20.075], [7.217, 0.892, 21.871], [0.222, 3.612, 22.057], [5.467, 8.533, 23.886], [1.973, 4.726, 22.346], [8.97, 6.088, 23.826], [5.472, 3.286, 23.872], [5.669, 2.75, 12.185], [0.266, 4.98, 18.363], [1.606, 0.875, 14.939], [8.822, 4.023, 16.459], [9.989, 3.695, 11.77], [10.406, 9.666, 15.083], [5.632, 3.47, 16.281], [0.886, 3.424, 14.144], [8.136, 2.365, 16.054], [2.959, 0.98, 13.431], [8.708, 9.542, 16.34], [2.289, 9.822, 12.604], [7.235, 10.23, 18.407], [1.73, 7.326, 11.825], [9.98, 5.1, 13.131], [3.53, 6.842, 15.694], [5.609, 2.459, 14.242], [7.653, 2.296, 17.846], [7.116, 0.996, 15.427], [1.83, 3.292, 16.54], [1.825, 8.887, 18.091], [0.82, 2.341, 15.565], [5.328, 6.155, 15.758], [7.815, 6.367, 14.631]]}, "structure_after_r2SCAN": {"cell_angstrom": [10.5, 10.5, 29.0], "elements": "O O Si O O O O O O Si Si O Si Si Si O O O Si O O O Si O O O Si Si O O Si O O O Si O Si O O Si O O O O O Si O Si O Si Si O O Si Si Si O O O O O Si O O O O Si Si O O O O Hf O O Hf Hf O O Hf O O O Hf O O O O O O O O O Hf O O O Hf Hf O O Hf O Hf O O Hf O Hf O Hf O O O Hf O Hf Hf O O O O O Hf Hf O Hf Hf Hf Hf O O O O O O Hf O O O O Hf O O O O O O O Sn O O Ge Sn O O O O Sn Sn Sn O O O Sn Ge O O", "tags": "011110111000001011111011111000010110111000100010011000110110111011010101211221211111222112112222112221111222212121111222221121121111112211222222111111111111111111111111", "positions_angstrom": [[4.499, 5.243, 7.938], [1.773, 2.93, 9.829], [8.206, 7.213, 13.261], [4.408, 0.602, 14.092], [4.298, 8.359, 11.888], [5.368, 9.921, 7.768], [7.725, 7.385, 11.704], [10.132, 1.304, 11.252], [9.991, 6.465, 10.916], [0.792, 3.009, 8.589], [7.914, 2.068, 6.314], [8.447, 5.785, 8.448], [2.76, 0.124, 5.574], [0.438, 2.083, 5.804], [9.396, 6.824, 9.259], [2.792, 8.955, 5.16], [3.607, 4.469, 10.439], [0.47, 7.321, 9.024], [0.676, 7.689, 10.66], [8.478, 8.14, 9.331], [0.131, 9.184, 10.822], [0.823, 3.657, 5.419], [4.708, 8.232, 10.351], [5.868, 1.338, 9.731], [5.63, 8.54, 15.923], [8.207, 10.001, 11.21], [2.583, 3.448, 11.16], [3.788, 9.513, 7.961], [1.086, 4.467, 7.87], [6.609, 2.054, 5.309], [2.963, 7.455, 5.991], [4.908, 6.667, 9.97], [4.731, 3.863, 5.684], [7.831, 2.459, 10.837], [4.773, 5.101, 9.536], [4.02, 1.155, 5.155], [2.223, 4.239, 14.181], [3.269, 8.111, 14.135], [6.149, 8.919, 10.164], [8.201, 5.135, 6.99], [9.337, 1.757, 5.561], [6.716, 5.608, 6.422], [9.686, -0.432, 13.244], [8.079, 3.522, 7.018], [2.84, 0.066, 7.193], [6.01, 0.874, 8.184], [2.871, 5.566, 14.758], [5.057, 2.26, 5.842], [9.622, 5.495, 6.22], [9.389, 2.697, 10.806], [6.267, 2.663, 10.628], [3.342, 8.028, 7.468], [1.396, 0.926, 5.114], [5.08, 5.308, 6.409], [2.87, 8.424, 12.63], [7.626, 8.619, 10.637], [7.493, 1.018, 7.505], [2.943, 1.987, 11.712], [1.405, 8.888, 15.754], [1.676, 6.366, 6.008], [6.027, 4.082, 9.803], [7.032, 9.124, 15.342], [9.81, 3.011, 9.262], [4.261, 6.503, 5.611], [3.649, 9.201, 9.558], [9.844, 7.367, 13.521], [0.707, 5.04, 6.358], [9.732, 10.279, 11.657], [0.707, 1.94, 7.386], [2.023, 4.355, 12.444], [5.08, 1.998, 7.454], [7.208, 8.265, 13.982], [8.881, 4.377, 21.82], [5.368, 9.899, 19.685], [1.826, 1.927, 19.437], [3.629, 1.79, 22.926], [7.129, 1.791, 22.928], [7.244, 2.677, 14.303], [5.378, 5.74, 23.3], [3.594, 0.706, 19.206], [5.487, 1.884, 19.313], [5.303, 7.15, 19.469], [1.806, 9.909, 19.651], [8.814, 8.533, 18.126], [0.125, 8.514, 21.544], [8.882, 2.935, 23.35], [3.629, 8.513, 21.541], [8.771, 4.62, 19.659], [3.548, 9.704, 17.822], [3.633, 5.791, 21.342], [-0.008, 9.942, 17.717], [0.022, 7.426, 17.71], [7.123, 8.512, 21.542], [8.874, 9.626, 21.827], [7.127, 5.793, 21.342], [8.874, 0.491, 23.3], [1.99, 7.211, 19.199], [0.169, 6.078, 19.242], [5.377, 9.63, 21.83], [7.133, 3.263, 21.534], [1.878, 2.933, 23.343], [0.15, 0.77, 19.218], [3.646, 4.588, 17.748], [7.127, 4.571, 15.407], [7.151, 7.34, 17.767], [0.129, 5.794, 21.34], [5.382, 4.379, 21.819], [5.378, 0.494, 23.306], [0.126, 7.036, 22.93], [3.626, 2.085, 17.691], [3.627, 7.037, 22.93], [0.179, 2.108, 17.446], [8.873, 8.181, 23.354], [5.453, 4.599, 19.584], [8.991, 3.399, 18.028], [3.805, 7.197, 17.298], [7.116, 5.979, 19.225], [0.127, 1.79, 22.924], [1.877, 5.738, 23.296], [3.631, 3.262, 21.532], [1.877, 0.491, 23.297], [0.125, 0.542, 21.341], [8.857, 9.881, 19.707], [7.144, 0.728, 19.216], [7.124, 7.037, 22.931], [8.872, 7.112, 19.59], [1.958, 3.404, 17.985], [1.877, 9.625, 21.825], [5.372, 8.588, 18.022], [3.644, 5.995, 19.17], [3.354, 3.016, 14.08], [7.244, 4.608, 17.498], [1.937, 4.711, 19.696], [9.47, 0.914, 15.522], [3.635, 0.542, 21.343], [1.877, 8.18, 23.353], [5.245, 3.3, 17.861], [8.91, 1.907, 19.389], [7.124, 0.543, 21.344], [0.129, 3.263, 21.53], [5.374, 8.184, 23.359], [1.881, 4.377, 21.819], [8.878, 5.74, 23.298], [5.38, 2.937, 23.345], [5.547, 2.771, 12.059], [0.138, 4.611, 17.896], [1.047, 1.255, 14.615], [9.058, 3.324, 15.861], [9.748, 3.872, 11.792], [10.294, 9.698, 15.063], [5.479, 3.378, 15.806], [0.505, 4.19, 14.299], [7.839, 1.613, 15.641], [2.621, 1.052, 13.404], [8.586, 8.802, 15.958], [2.063, 9.823, 12.652], [7.064, 9.842, 17.784], [1.887, 7.424, 11.682], [10.186, 5.38, 12.899], [4.242, 6.95, 15.347], [5.253, 2.355, 13.95], [7.324, 2.002, 17.349], [6.908, 0.218, 15.12], [1.76, 3.411, 15.956], [1.704, 8.714, 17.786], [0.155, 2.509, 15.654], [5.928, 6.052, 15.107], [8.123, 5.57, 13.655]]}, "run_times": ["melt and quench of 2 cells with the learned potential PET-MAD, 64 runs (168 atoms): 3,478 to 8,667 s each on 4 vCPUs (AMD EPYC).", "r²SCAN relaxation, 128 runs (168 atoms): 98 to 833 s each on 16 vCPUs (AMD EPYC, Intel Xeon).", "HSE06 single point, 4 runs (168 atoms): 520 to 907 s each on 16 vCPUs (AMD EPYC, Intel Xeon)."]}